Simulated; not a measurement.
{"formula": "Ba5As2OS", "space_group": "Cmc2_1", "property": "effective masses", "method": {"name": "r²SCAN+rVV10 without spin–orbit coupling or phonons, as the bare bands' conductivity masses, averaged over each edge's carriers at 300 K", "program": "The DFT code and BoltzTraP2 26.3.1", "known_error": "In our tests against HSE06 with spin–orbit coupling, r²SCAN's mean masses were 8% off for the electrons of 12 semiconductors and 13% off for the holes of nine, which were mostly too light."}, "notes": ["A carrier's mass is the harmonic mean over directions.", "The distance to the next band is the least at one k-point, among the states within 0.1 eV of the edge.", "Coordinates of k are in the reciprocal axes of the conventional cell."], "caution": "The crystal's structure or ground state is in some doubt; see the notes after the results.", "structure": {"cell": {"a": 4.682, "b": 18.909, "c": 13.19}, "sites": [["Ba", "4a", 0, 0.0054, 0], ["Ba", "4a", 0, 0.137, 0.2252], ["Ba", "4a", 0, 0.1733, 0.5848], ["Ba", "4a", 0, 0.2099, 0.8987], ["Ba", "4a", 0, 0.4635, 0.2482], ["As", "4a", 0, 0.3705, 0.5385], ["As", "4a", 0, 0.3875, 0.9123], ["O", "4a", 0, 0.0427, 0.6739], ["S", "4a", 0, 0.2978, 0.2365]], "relaxed_in": "r²SCAN+rVV10", "starting_structure": "a calculated one from the Alexandria database"}, "values": {"electron_mass_mₑ": 0.38, "electron_masses_by_direction_mₑ": {"along a": 0.23, "along c": 0.31, "along b": 2.7}, "electron_density_of_states_mass_mₑ": 0.5, "effective_density_of_conduction_states_at_300_K_per_cm3": 8.9e+18, "conduction_bottom_at": "zone-boundary point k = (0, 1, 0)", "distance_to_the_next_conduction_band_eV": 0.43, "hole_mass_mₑ": 0.41, "hole_masses_by_direction_mₑ": {"along a": 0.18, "along c": 0.88, "along b": 1.4}, "hole_density_of_states_mass_mₑ": 0.57, "effective_density_of_valence_states_at_300_K_per_cm3": 1.1e+19, "valence_top_at": "zone-boundary point k = (0, 1, 0)", "distance_to_the_next_valence_band_eV": 0.17}, "ground_state": {"method": "r²SCAN+rVV10", "program": "dft", "energy_above_hull_meV_per_atom": 36, "magnetic_order": "none"}, "notes_on_the_results": {"notes": ["The remaining notes are on the crystal's structure and ground state.", "At its size, the gap in r²SCAN+rVV10 is typically 20 to 40% too narrow, by our tests, and can be under half the real one."]}, "run_times": {"this_property": ["r²SCAN+rVV10 single point with band energies, 6 runs (18 atoms, 40 k-points): from 25 s (bands at 28 k-points) to 82 s (bands at 320 k-points) on 16 vCPUs (AMD EPYC), summing to 5.7 min.", "BoltzTraP2, band interpolation and Boltzmann transport (18 atoms, 6 bands, 364 irreducible k-points): 11 s on 4 vCPUs (AMD EPYC).", "Together these used 91 vCPU-minutes."]}}